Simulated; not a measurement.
{"formula": "Ca3V2O8", "space_group": "R-3m", "property": "effective masses", "method": {"name": "r²SCAN without spin–orbit coupling or phonons, as the bare bands' conductivity masses, averaged over each edge's carriers at 300 K", "program": "The DFT code and BoltzTraP2 26.3.1", "known_error": "In our tests against HSE06 with spin–orbit coupling, r²SCAN's mean masses were 8% off for the electrons of 12 semiconductors and 13% off for the holes of nine, which were mostly too light."}, "notes": ["A carrier's mass is the harmonic mean over directions.", "The distance to the next band is the least at one k-point, among the states within 0.1 eV of the edge.", "Coordinates of k are in the reciprocal axes of the conventional cell.", "The remaining notes are on the crystal's structure and ground state.", "In our tests on thirteen oxides of pentavalent V, the gap in r²SCAN was from 13% narrower than the measured one to 30% wider, and more often wider."], "values": {"electron_mass_mₑ": 2.7, "electron_masses_by_direction_mₑ": {"in the ab plane": 2.7, "along c": 2.7}, "electron_density_of_states_mass_mₑ": 5.2, "effective_density_of_conduction_states_at_300_K_per_cm3": 2.9e+20, "conduction_bottom_at": "zone-boundary point k = (0.5, 0, 0.5)", "distance_to_the_next_conduction_band_eV": 0.24, "hole_mass_mₑ": 2.5, "hole_masses_by_direction_mₑ": {"in the ab plane": 1.7, "along c": 20}, "hole_density_of_states_mass_mₑ": 4.0, "effective_density_of_valence_states_at_300_K_per_cm3": 2e+20, "valence_top_at": "Γ", "distance_to_the_next_valence_band_eV": 0.07}, "structure": {"cell": {"a": 5.523, "c": 18.821}, "sites": [["Ca", "3a", 0, 0, 0], ["Ca", "6c", 0, 0, 0.1962], ["V", "6c", 0, 0, 0.4038], ["O", "6c", 0, 0, 0.3145], ["O", "18h", 0.1642, 0.8358, 0.1005]], "relaxed_in": "r²SCAN", "starting_structure": "a calculated one from the Materials Project"}, "ground_state": {"method": "r²SCAN", "program": "dft", "energy_above_hull_meV_per_atom": 2, "magnetic_order": "none"}, "run_times": {"this_property": ["r²SCAN single point with band energies, 2 runs (13 atoms, 4×4×4 k-mesh): 9 s (bands at 40 k-points) and 13 s (bands at 88 k-points) on 4 vCPUs (AMD EPYC).", "r²SCAN single point with band energies, 3 runs (13 atoms, 4×4×4 k-mesh): from 7 s (bands at 264 k-points) to 16 s (bands at 320 k-points) on 16 vCPUs (AMD EPYC), summing to 32 s.", "BoltzTraP2, band interpolation and Boltzmann transport (13 atoms, 10 bands, 352 irreducible k-points): 8 s on 4 vCPUs (AMD EPYC).", "Together these used 11 vCPU-minutes."]}}